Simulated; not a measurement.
{"formula": "ScZr3Pd4", "space_group": "I4/mmm", "property": "magnetic moments under pressure", "method": {"name": "r²SCAN, from cells of slightly less and more volume with the shape and atoms relaxed, at 0 K", "program": "dft", "known_error": "In our tests of r²SCAN on three strongly magnetic metals, the net moment's fall with pressure was within 12% of the measured one in two of them, but three times too small in YFe₂, and in 29 crystals whose d ln m/d ln V was 1 or more, another meta-GGA found no magnetic order in half, and typically differed by a factor of two in the rest."}, "caution": "The crystal's structure or ground state is in some doubt; see the notes after the results.", "values": {"log_moment_slope_with_log_volume": 3.19, "hydrostatic_bulk_modulus_GPa": 136}, "structure": {"cell": {"a": 4.587, "c": 14.015}, "sites": [["Sc", "2a", 0, 0, 0], ["Zr", "2b", 0, 0, 0.5], ["Zr", "4e", 0, 0, 0.2474], ["Pd", "8g", 0, 0.5, 0.1156]], "relaxed_in": "r²SCAN", "starting_structure": "a calculated one from the Alexandria database"}, "ground_state": {"method": "r²SCAN", "program": "dft", "energy_above_hull_meV_per_atom": 77, "magnetic_order": "antiferromagnetic", "kind_of_order_is_decided_in_this_method": false}, "notes_on_the_results": {"notes": ["With 2% less and more volume (steps of 0.02 in ln V), and the shape and atoms relaxed, in the same magnetic order, the pressure changes by +2.83 and −2.62 GPa, which is a bulk modulus of 136 GPa. Each 1% of volume changes a by 0.45% and c by 0.09%.", "The integral of the spin density's size, which is 0.16 μB per atom, changes by −7.71% when squeezed and by +5.03% when stretched, so d ln m/d ln V is 3.19.", "The remaining notes are on the crystal's structure and ground state.", "The magnetic order is undecided, since the lowest states are too close to rank with confidence. DFT often gives a metal weak moments that the real one lacks, so this one's may not be real."]}, "run_times": {"this_property": ["r²SCAN relaxation in a fixed cell, 7 runs (16 atoms, 324 k-points, spin-polarised): from 23 s (1 step) to 1.7 min (3 steps) on 16 vCPUs, summing to 7.5 min."]}}